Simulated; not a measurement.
{"formula": "AgAu4", "space_group": "Immm", "property": "Mössbauer parameters", "of": {"nucleus": "197Au"}, "method": {"name": "r²SCAN", "program": "dft", "known_error": "Those of linear gold(I) were 11 to 38% too small, and those of square-planar gold(III) up to 1.9 mm/s off, most of all where the measured one is near zero."}, "notes": ["Spin–orbit coupling is left out, which can move the gradients at and beside Au. In our tests it moved some heavy elements' by next to nothing, and Bi's in Bi₂Se₃ by over half."], "values": {"sites": {"Au1": {"isomer_shift_mm_per_s": null, "quadrupole_splitting_mm_per_s": 0.19, "Vzz_1e21_V_per_m2": 1.67, "asymmetry": 0.62, "Vzz_axis": "along c (along its bonds to Ag and Au)"}, "Au2": {"isomer_shift_mm_per_s": null, "quadrupole_splitting_mm_per_s": 0.24, "Vzz_1e21_V_per_m2": 2.27, "asymmetry": 0.08, "Vzz_axis": "along b"}}}, "structure": {"cell": {"a": 2.9, "b": 4.139, "c": 14.536}, "sites": [["Ag", "2a", 0, 0, 0], ["Au", "4i", 0, 0, 0.1997], ["Au", "4i", 0, 0, 0.401]], "relaxed_in": "r²SCAN", "starting_structure": "a calculated one from the Alexandria database"}, "ground_state": {"method": "r²SCAN", "program": "dft", "energy_above_hull_meV_per_atom": 8, "magnetic_order": "none"}, "notes_on_the_results": {"notes": ["The parameters are for atoms at rest. Velocities are for the γ ray of 77.3 keV. The splitting has the sign of eQVzz, for the ground level's tabulated quadrupole moment Q of +547 mb (Stone, IAEA, INDC(NDS)-0833, 2021). A site's number counts its element's sites in the structure's order.", "At Au1 the isomer shift comes out as −0.63 mm/s.", "At Au2 the isomer shift comes out as −0.21 mm/s.", "By Löwdin's projections in the DFT code, Au1's d orbitals hold 9.78 electrons, and dxy + dx²−y² − (dxz + dyz)/2 − dz² is 0.00, with z along the axis of Vzz; Au2's d orbitals hold 9.79 electrons, and dxy + dx²−y² − (dxz + dyz)/2 − dz² is −0.01, with z along the axis of Vzz. These counts move charge from anions to cations, so they compare only between sites with like neighbours, and to about 0.03 electron. A positive imbalance makes Vzz more positive, but uneven p orbitals, which aren't counted, often outweigh it.", "The isomer shift is against a source in Pt, from the density at the nucleus by a straight line that is fitted to the measured shifts of 12 sites. It misses those by nearly a fifth of their range, so the shift isn't given as a value."]}, "run_times": {"this_property": ["r²SCAN single point with electric field gradients (5 atoms, 4,480 k-points): 67 s on 4 vCPUs (Intel Xeon).", "r²SCAN single point with electric field gradients on a coarser k-mesh as a check (5 atoms, 2,592 k-points): 29 s on 4 vCPUs (Intel Xeon).", "r²SCAN single point (5 atoms, 1,200 k-points): 55 s on 4 vCPUs (Intel Xeon).", "Together these used 10 vCPU-minutes."]}}